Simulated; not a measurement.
{"material": "Ag(111) on MoSi₂(001) (molybdenum disilicide structure)", "family": "metal films on silicides and a germanide", "design": {"metal": "Ag(111)", "substrate": "MoSi2(001)"}, "interface": "Ag(111) on MoSi₂(001) (molybdenum disilicide structure)", "metal_structure": "fcc", "model": "A clean film on a clean face, at 0 K. It is strained to a common cell with at least six of its atoms to a layer, and never to a smaller one or a multiple of that, even where the two lattices match, so it usually meets the face at many different sites. The work of adhesion is the work to part them, or twice the metal's surface energy if that is less. The contact angle follows from it by the Young–Dupré equation.", "method": "r²SCAN+rVV10 with PAW at 450 eV, in the DFT code. The learned potential PET-MAD searched for the face's reconstruction and the film's placing, and DFT relaxed the lowest that it found, with the ceramic's lower half held and the film's outer layers rigid. There is no dipole correction. Each material's crystal and surface energy, and an insulator's band edges, were calculated once beforehand, and aren't among this design's timed runs.", "check_against_measurements": {"summary": "No measurement of wetting was found for these crystals, so the values are unchecked. On insulating oxides and halides, the same method's changes were 0.73 J/m² off, against 0.84 for predicting none.", "properties": {}}, "work_of_adhesion_J_per_m2": 2.22, "work_to_part_J_per_m2": 2.22, "work_to_part_before_sides_relax_J_per_m2": 2.29, "work_to_part_by_PET_MAD_J_per_m2": 1.55, "contact_angle_degrees": 37, "metal_surface_energy_J_per_m2": 1.24, "ceramic_surface_energy_mean_of_both_faces_J_per_m2": 2.74, "first_layer_above_highest_ceramic_atom_angstrom": 2.15, "first_layer_to_nearest_ceramic_atom": {"Ag–Si": {"least_angstrom": 2.44, "mean_angstrom": 2.55}, "Ag–Mo": {"least_angstrom": 3.37, "mean_angstrom": 3.61}}, "in_the_top_angstrom_of_a_cell_of_the_bare_face": "1 Si", "area_angstrom2": 92.0, "film_principal_strains": [0.0507, -0.0638], "angle_as_laid_between_film_shortest_in_plane_bond_and_face_shortest_repeat_degrees": 5.2, "k_mesh": [4, 2, 1], "crystals": ["MoSi₂ is indexed in I4/mmm, with a = 3.197 Å, c = 7.811 Å, as DFT relaxed it. It started from the Crystallography Open Database's entry 1010282, which PET-MAD relaxed first."], "structure_relaxed_by_PET_MAD": {"cell_angstrom": [[3.197, 6.393, 0.0], [-12.787, 3.197, 0.0], [0.0, 0.0, 30.553]], "elements": ["Si", "Si", "Si", "Si", "Si", "Si", "Si", "Si", "Si", "Mo", "Mo", "Mo", "Mo", "Mo", "Mo", "Mo", "Mo", "Mo", "Si", "Si", "Si", "Si", "Si", "Si", "Si", "Si", "Si", "Si", "Si", "Si", "Si", "Si", "Si", "Si", "Si", "Si", "Mo", "Mo", "Mo", "Mo", "Mo", "Mo", "Mo", "Mo", "Mo", "Si", "Si", "Si", "Si", "Si", "Si", "Si", "Si", "Si", "Si", "Si", "Si", "Si", "Si", "Si", "Si", "Si", "Si", "Mo", "Mo", "Mo", "Mo", "Mo", "Mo", "Mo", "Mo", "Mo", "Si", "Si", "Si", "Si", "Si", "Si", "Si", "Si", "Si", "Ag", "Ag", "Ag", "Ag", "Ag", "Ag", "Ag", "Ag", "Ag", "Ag", "Ag", "Ag", "Ag", "Ag", "Ag", "Ag", "Ag", "Ag", "Ag", "Ag", "Ag", "Ag", "Ag", "Ag", "Ag", "Ag", "Ag", "Ag", "Ag", "Ag", "Ag", "Ag", "Ag", "Ag", "Ag", "Ag", "Ag", "Ag", "Ag", "Ag", "Ag", "Ag", "Ag", "Ag", "Ag", "Ag", "Ag", "Ag", "Ag", "Ag", "Ag", "Ag"], "positions_angstrom": [[-7.992, 4.795, 5.5], [-7.992, 7.992, 5.5], [-4.795, 4.795, 5.5], [-4.795, 7.992, 5.5], [-1.598, 4.795, 5.5], [-4.795, 1.599, 5.5], [-11.188, 4.795, 5.5], [1.598, 4.795, 5.5], [-1.598, 1.599, 5.5], [-9.59, 3.197, 6.724], [-9.59, 6.394, 6.724], [-6.393, 3.197, 6.724], [-6.393, 6.394, 6.724], [-3.197, 3.197, 6.724], [-3.197, 6.394, 6.724], [0.0, 0.0, 6.724], [0.0, 3.197, 6.724], [0.0, 6.394, 6.724], [-7.992, 4.795, 8.0], [-7.992, 7.992, 8.0], [-4.795, 4.795, 8.0], [-4.795, 7.992, 8.0], [-1.598, 4.795, 8.0], [-4.795, 1.599, 8.0], [-11.188, 4.795, 8.0], [1.599, 4.795, 8.0], [-1.598, 1.599, 8.0], [-9.59, 3.197, 9.302], [-9.59, 6.394, 9.302], [-6.393, 3.197, 9.302], [-6.393, 6.394, 9.302], [-3.196, 3.197, 9.302], [-3.196, 6.394, 9.302], [0.0, 0.0, 9.302], [0.0, 3.197, 9.302], [0.0, 6.394, 9.302], [-7.992, 4.795, 10.603], [-7.992, 7.992, 10.603], [-4.795, 4.795, 10.603], [-4.795, 7.992, 10.603], [-1.598, 4.795, 10.603], [-4.795, 1.598, 10.603], [-11.188, 4.795, 10.603], [1.598, 4.795, 10.603], [-1.598, 1.598, 10.603], [-9.59, 3.199, 11.89], [-9.589, 6.395, 11.891], [-6.394, 3.197, 11.883], [-6.392, 6.394, 11.885], [-3.198, 3.196, 11.887], [-3.2, 6.393, 11.887], [-12.786, 3.199, 11.889], [-0.001, 3.198, 11.885], [-0.001, 6.393, 11.887], [-7.991, 4.797, 13.183], [-7.989, 7.995, 13.185], [-4.793, 4.789, 13.186], [-4.796, 7.992, 13.183], [-1.605, 4.796, 13.187], [-4.796, 1.593, 13.184], [-11.185, 4.797, 13.188], [1.602, 4.796, 13.186], [-1.6, 1.599, 13.188], [-9.59, 3.205, 14.486], [-9.581, 6.394, 14.489], [-6.398, 3.196, 14.453], [-6.391, 6.394, 14.468], [-3.201, 3.192, 14.478], [-3.207, 6.389, 14.471], [-12.781, 3.197, 14.485], [0.0, 3.199, 14.463], [0.001, 6.389, 14.467], [-7.937, 4.792, 15.729], [-7.959, 7.987, 15.719], [-4.816, 4.801, 15.734], [-4.779, 8.013, 15.727], [-1.589, 4.783, 15.722], [-4.817, 1.595, 15.711], [-11.217, 4.817, 15.73], [1.58, 4.778, 15.724], [-1.594, 1.584, 15.726], [-11.862, 9.451, 17.722], [-8.911, 13.074, 17.766], [-9.142, 10.359, 17.864], [-14.228, 11.098, 18.17], [-14.473, 8.415, 18.158], [-11.584, 12.144, 18.005], [-16.864, 10.04, 17.862], [-13.97, 13.774, 18.105], [-19.363, 11.816, 17.791], [-19.614, 9.119, 17.779], [-16.621, 12.773, 17.679], [-22.197, 10.861, 17.784], [-19.178, 14.532, 17.754], [-10.668, 10.63, 20.288], [-10.925, 7.944, 20.216], [-7.964, 11.633, 20.235], [-13.127, 12.395, 20.418], [-13.337, 9.66, 20.4], [-10.386, 13.324, 20.369], [-15.913, 11.432, 20.34], [-16.118, 8.729, 20.392], [-18.325, 13.121, 20.218], [-18.579, 10.417, 20.251], [-15.664, 14.119, 20.311], [-21.01, 12.122, 20.249], [-21.273, 9.429, 20.234], [-9.576, 11.94, 22.701], [-9.822, 9.235, 22.701], [-10.068, 6.53, 22.701], [-12.035, 13.661, 22.701], [-12.281, 10.956, 22.701], [-12.527, 8.251, 22.701], [-14.74, 12.677, 22.701], [-14.986, 9.972, 22.701], [-17.199, 14.399, 22.701], [-17.445, 11.694, 22.701], [-17.691, 8.989, 22.701], [-19.904, 13.415, 22.701], [-20.15, 10.71, 22.701], [-11.543, 9.481, 25.054], [-8.592, 13.169, 25.054], [-8.838, 10.464, 25.054], [-14.002, 11.202, 25.054], [-14.248, 8.497, 25.054], [-11.297, 12.186, 25.054], [-16.707, 10.218, 25.054], [-13.756, 13.907, 25.054], [-19.166, 11.94, 25.054], [-19.412, 9.235, 25.054], [-16.461, 12.923, 25.054], [-21.871, 10.956, 25.054], [-18.92, 14.644, 25.054]]}, "structure_relaxed_by_DFT": {"cell_angstrom": [[3.197, 6.393, 0.0], [-12.787, 3.197, 0.0], [0.0, 0.0, 30.553]], "elements": ["Si", "Si", "Si", "Si", "Si", "Si", "Si", "Si", "Si", "Mo", "Mo", "Mo", "Mo", "Mo", "Mo", "Mo", "Mo", "Mo", "Si", "Si", "Si", "Si", "Si", "Si", "Si", "Si", "Si", "Si", "Si", "Si", "Si", "Si", "Si", "Si", "Si", "Si", "Mo", "Mo", "Mo", "Mo", "Mo", "Mo", "Mo", "Mo", "Mo", "Si", "Si", "Si", "Si", "Si", "Si", "Si", "Si", "Si", "Si", "Si", "Si", "Si", "Si", "Si", "Si", "Si", "Si", "Mo", "Mo", "Mo", "Mo", "Mo", "Mo", "Mo", "Mo", "Mo", "Si", "Si", "Si", "Si", "Si", "Si", "Si", "Si", "Si", "Ag", "Ag", "Ag", "Ag", "Ag", "Ag", "Ag", "Ag", "Ag", "Ag", "Ag", "Ag", "Ag", "Ag", "Ag", "Ag", "Ag", "Ag", "Ag", "Ag", "Ag", "Ag", "Ag", "Ag", "Ag", "Ag", "Ag", "Ag", "Ag", "Ag", "Ag", "Ag", "Ag", "Ag", "Ag", "Ag", "Ag", "Ag", "Ag", "Ag", "Ag", "Ag", "Ag", "Ag", "Ag", "Ag", "Ag", "Ag", "Ag", "Ag", "Ag", "Ag"], "positions_angstrom": [[-7.992, 4.795, 5.5], [-7.992, 7.992, 5.5], [-4.795, 4.795, 5.5], [-4.795, 7.992, 5.5], [-1.598, 4.795, 5.5], [-4.795, 1.599, 5.5], [-11.188, 4.795, 5.5], [1.598, 4.795, 5.5], [-1.598, 1.599, 5.5], [-9.59, 3.197, 6.724], [-9.59, 6.394, 6.724], [-6.393, 3.197, 6.724], [-6.393, 6.394, 6.724], [-3.197, 3.197, 6.724], [-3.197, 6.394, 6.724], [0.0, 0.0, 6.724], [0.0, 3.197, 6.724], [0.0, 6.394, 6.724], [-7.992, 4.795, 8.0], [-7.992, 7.992, 8.0], [-4.795, 4.795, 8.0], [-4.795, 7.992, 8.0], [-1.598, 4.795, 8.0], [-4.795, 1.599, 8.0], [-11.188, 4.795, 8.0], [1.599, 4.795, 8.0], [-1.598, 1.599, 8.0], [-9.59, 3.197, 9.302], [-9.59, 6.394, 9.302], [-6.393, 3.197, 9.302], [-6.393, 6.394, 9.302], [-3.196, 3.197, 9.302], [-3.196, 6.394, 9.302], [0.0, 0.0, 9.302], [0.0, 3.197, 9.302], [0.0, 6.394, 9.302], [-7.992, 4.795, 10.603], [-7.992, 7.992, 10.603], [-4.795, 4.795, 10.603], [-4.795, 7.992, 10.603], [-1.598, 4.795, 10.603], [-4.795, 1.598, 10.603], [-11.188, 4.795, 10.603], [1.598, 4.795, 10.603], [-1.598, 1.598, 10.603], [-9.588, 3.196, 11.903], [-9.59, 6.394, 11.904], [-6.395, 3.198, 11.898], [-6.392, 6.392, 11.898], [-3.195, 3.195, 11.906], [-3.199, 6.396, 11.903], [-12.787, 3.199, 11.903], [0.001, 3.197, 11.9], [0.004, 6.391, 11.902], [-7.995, 4.798, 13.211], [-7.99, 7.994, 13.211], [-4.79, 4.788, 13.207], [-4.797, 7.992, 13.21], [-1.604, 4.801, 13.207], [-4.793, 1.594, 13.205], [-11.183, 4.795, 13.213], [1.605, 4.794, 13.212], [-1.599, 1.601, 13.212], [-9.591, 3.204, 14.512], [-9.584, 6.392, 14.521], [-6.396, 3.198, 14.48], [-6.393, 6.396, 14.484], [-3.195, 3.194, 14.505], [-3.203, 6.396, 14.498], [-12.78, 3.193, 14.503], [0.003, 3.196, 14.483], [0.005, 6.389, 14.495], [-7.936, 4.788, 15.742], [-7.956, 7.982, 15.731], [-4.829, 4.826, 15.735], [-4.8, 8.022, 15.741], [-1.582, 4.772, 15.724], [-4.812, 1.605, 15.717], [-11.228, 4.817, 15.739], [1.584, 4.779, 15.737], [-1.575, 1.563, 15.74], [-11.865, 9.418, 17.789], [-8.912, 13.044, 17.784], [-9.165, 10.324, 17.844], [-14.271, 11.065, 18.147], [-14.516, 8.403, 18.123], [-11.611, 12.13, 17.984], [-16.926, 10.012, 17.869], [-14.007, 13.724, 18.064], [-19.412, 11.816, 17.825], [-19.642, 9.107, 17.807], [-16.71, 12.762, 17.768], [-22.195, 10.824, 17.787], [-19.194, 14.518, 17.76], [-10.665, 10.635, 20.25], [-10.925, 7.942, 20.188], [-7.968, 11.629, 20.197], [-13.127, 12.39, 20.359], [-13.34, 9.661, 20.342], [-10.389, 13.334, 20.307], [-15.91, 11.431, 20.299], [-16.119, 8.722, 20.337], [-18.322, 13.125, 20.205], [-18.576, 10.423, 20.233], [-15.656, 14.124, 20.269], [-21.014, 12.12, 20.224], [-21.269, 9.428, 20.208], [-9.57, 11.95, 22.616], [-9.816, 9.245, 22.616], [-10.062, 6.54, 22.616], [-12.029, 13.671, 22.616], [-12.275, 10.966, 22.616], [-12.521, 8.261, 22.616], [-14.734, 12.688, 22.616], [-14.98, 9.983, 22.616], [-17.193, 14.409, 22.616], [-17.439, 11.704, 22.616], [-17.685, 8.999, 22.616], [-19.898, 13.425, 22.616], [-20.144, 10.72, 22.616], [-11.537, 9.491, 24.969], [-8.587, 13.179, 24.969], [-8.832, 10.474, 24.969], [-13.996, 11.212, 24.969], [-14.242, 8.507, 24.969], [-11.292, 12.196, 24.969], [-16.701, 10.228, 24.969], [-13.75, 13.917, 24.969], [-19.16, 11.95, 24.969], [-19.406, 9.245, 24.969], [-16.455, 12.933, 24.969], [-21.865, 10.966, 24.969], [-18.914, 14.655, 24.969]]}, "run_times": ["search of a film's placings with PET-MAD (133 atoms): 40 s on 16 vCPUs (Intel Xeon).", "r²SCAN+rVV10 relaxation of a slab, 5 runs (52 to 133 atoms): 43 to 265 s each on 16 vCPUs (AMD EPYC)."]}